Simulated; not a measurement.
{"formula": "TbAl4", "space_group": "Imma", "property": "Bader charges", "method": {"name": "r²SCAN, with Bader's analysis of the density", "program": "our DFT code", "known_error": "In our tests on ten compounds of lanthanides with 4f in the core, our DFT code's charge on the lanthanide was 0.03 to 0.08 e higher than VASP's, and no other element's differed by more."}, "notes": ["Sites are numbered by element in the order of the structure's list, and are given only where an element's atoms differ by 0.05 e or more.", "A Bader charge is not an oxidation state: in a salt it's usually smaller, and in an alloy it also counts how the atoms share the space.", "Our own script averages the atoms' charges, and gives any maximum of the density on a bond between two like atoms of a non-metal or metalloid to those atoms.", "Electrons between the atoms, as in an electride, count as an atom's unless the density has a maximum there.", "The remaining notes are on the crystal's structure and ground state.", "Tb is calculated as trivalent, with its 4f electrons held in the core, so their moment and levels are left out. Its PAW file is pslibrary's, regenerated with an added f projector that was set by agreement with VASP."], "values": {"mean_charges_e": {"Tb": 1.21, "Al": -0.3}, "charges_of_unlike_sites_e": {"Al1": -0.3, "Al2": 0.01, "Al3": -0.46}, "mean_basin_volumes_Å3": {"Tb": 17.9, "Al": 19.1}}, "structure": {"cell": {"a": 4.405, "b": 6.258, "c": 13.672}, "sites": [["Tb", "4e", 0, 0.25, 0.3875], ["Al", "4a", 0, 0, 0], ["Al", "4e", 0, 0.25, 0.6134], ["Al", "8h", 0, 0.0366, 0.8019]], "relaxed_in": "r²SCAN", "starting_structure": "a calculated one from the Materials Project"}, "ground_state": {"method": "r²SCAN", "program": "our DFT code", "energy_above_hull_meV_per_atom": 13, "magnetic_order_without_4f_moments": "none"}, "run_times": {"this_property": ["Our DFT code, r²SCAN single point with Bader charges (10 atoms, 480 k-points): 22 s on 4 vCPUs (AMD EPYC)."]}}